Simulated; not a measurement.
{"reaction": "BCl2(NH2) → BCl(NH2) + Cl", "what": "Loss of Cl from aminodichloroborane as a radical, in the gas", "ligands": {"NH2": "amido"}, "about": "Each species is calculated as one uncharged molecule in vacuum, in its lowest form found, whatever its form in a real solid, liquid or vapour. Molecules are chosen to fill series, and some have never been made.", "series": ["Loss of Cl from MCl2(NH2) as a radical, in the gas", "Loss of X from B(NH2)X2 as a radical, in the gas", "Loss of Cl from BCl2Z as a radical, in the gas", "Loss of Cl from BClₙ(NH2)₃₋ₙ as a radical, in the gas"], "method": {"program": "The DFT code, in Gaussian basis sets, with all electrons and scalar relativity (X2C).", "structures": "Shapes, conformers and spins were searched with the learned potential OrbMol-v2. The lowest few of each spin were then relaxed in PBE0-D3(BJ), which also gave the harmonic vibrations. That used x2c-TZVPPall on C and H, and the energies' basis on other atoms.", "energies": "Single points on those structures, each with a search for lower electronic states, in x2c-TZVPPall (quadruple zeta from K on) with added diffuse functions, and with no counterpoise correction. Open shells are unrestricted, and so is a singlet where that lowers it. Each species has the spin that is lowest in ωB97M-V, which is the main method. ωB97M(2) is a double hybrid.", "CCSD(T)": "On restricted Hartree–Fock orbitals, in x2c-TZVPPall, plus MP2's change on going to x2c-QZVPPall with added diffuse functions. Hf to Hg instead have cc-pwCVTZ-PP and cc-pwCVQZ-PP, with core potentials. The valence is correlated, with any shells just under it, and the rest is frozen. It isn't extrapolated to a complete basis.", "thermal_terms": "An ideal gas at 1 bar, of rigid rotors with PBE0-D3(BJ)'s unscaled harmonic vibrations. The entropy of modes under about 100 cm⁻¹ is damped by Grimme's formula. Only one conformer counts, so entropies and free energies of floppy molecules are rough. All the methods share these terms, and the spin–orbit shift.", "charges_and_bond_orders": "Intrinsic charges and spin populations come from the DFT code's own form of intrinsic atomic orbitals, and bond orders are Wiberg–Mayer indices in similar orbitals.", "spin_orbit_coupling": "Only degenerate radicals' first-order lowering is counted, from their PBE0 orbitals, or for a free atom from the DFT code's built-in PBE atom."}, "check_against_measurements": "This reaction counts as unchecked, as the check had too few cases like it. On 36 measured main-group bond enthalpies (nearly all to H, halogens or alkyls, and none of them to Ga or In), ωB97M-V is off by a mean of 10 kJ/mol (3.1%), and passes the marks that were set beforehand.", "check_of_the_search": "Of 139 random reactions that were searched again, with 2.5 times the effort and other random starts, 0 of 263 species and 2 of 32 saddles came out over 4 kJ/mol lower. The largest fall in a barrier was 41 kJ/mol (13%). The reaction enthalpies moved by a mean of 0.1 kJ/mol (0.04%). That leaves out 1 whose repeat hadn't ended.", "products_less_reactants": {"enthalpy_at_298_K_kJ_per_mol": {"ωB97M-V": 513.3, "PBE0-D3(BJ)": 497.3, "r²SCAN-D4": 490.5, "ωB97M(2)": 506.9, "CCSD(T)": 498.5}, "agreement": "The 5 values agree on its sign. They span 23 kJ/mol, or 4% of ωB97M-V's.", "its_parts_kJ_per_mol": {"ωB97M-V electronic energy": 522.4, "spin–orbit shift": -3.7, "PBE0-D3(BJ) zero-point energy": -9.5, "heating to 298 K": 4.0}, "PBE0-D3(BJ)_entropy_at_298_K_J_per_mol_K": 143, "ωB97M-V_Gibbs_energy_at_1_bar_kJ_per_mol": {"298 K": 471, "500 K": 442, "700 K": 413}, "D3(BJ)_dispersion's_part_of_PBE0's_value_kJ_per_mol": 4.9}, "the_broken_bond_in_PBE0-D3(BJ)": {"ligand": "Cl", "distances_Å": {"B–Cl": 1.761}, "bond_order": 1.12, "relaxed_force_constant_N_per_m": 336, "ligand's_intrinsic_charge_e": -0.12, "ligand's_Bader_charge_e": -0.72, "electronic_energy_to_part_the_unrelaxed_fragments_kJ_per_mol": 507, "their_relaxation_afterwards_kJ_per_mol": {"the rest": -1, "the ligand": 0}}, "ceilings_on_the_rate": {"method": "A rough ceiling, as no path was searched: the equilibrium constant, times the rate at which the two products would rejoin if every collision of hard spheres 5 Å across did so, and at most kT/h. A barrier to rejoining, a change of spin or the need to line up makes the real rate lower, perhaps by powers of ten. It's the forward rate alone, in the high-pressure limit, so a small molecule at a reactor's pressure can be far slower, and a surface far faster. The rates aren't checked against measurements, and an error of 10 kJ/mol changes one 8-fold at 300 °C. The methods share their entropies, whose error can be tenfold too, and isn't in the spread.", "200 °C": {"log10_of_the_rate_per_s": {"ωB97M-V": -39.3, "PBE0-D3(BJ)": -37.5, "r²SCAN-D4": -36.8, "ωB97M(2)": -38.6, "CCSD(T)": -37.7}, "spread_across_methods_in_powers_of_ten": 2.5, "in_ωB97M-V": {"set_by": "the products' parting", "ΔH_kJ_per_mol": 514, "log10_of_the_prefactor_of_exp(−ΔH/RT)_per_s": 17.4}}, "300 °C": {"log10_of_the_rate_per_s": {"ωB97M-V": -29.4, "PBE0-D3(BJ)": -28.0, "r²SCAN-D4": -27.4, "ωB97M(2)": -28.8, "CCSD(T)": -28.1}, "spread_across_methods_in_powers_of_ten": 2.1, "in_ωB97M-V": {"set_by": "the products' parting", "ΔH_kJ_per_mol": 514, "log10_of_the_prefactor_of_exp(−ΔH/RT)_per_s": 17.4}}, "400 °C": {"log10_of_the_rate_per_s": {"ωB97M-V": -22.5, "PBE0-D3(BJ)": -21.3, "r²SCAN-D4": -20.7, "ωB97M(2)": -22.0, "CCSD(T)": -21.4}, "spread_across_methods_in_powers_of_ten": 1.8, "in_ωB97M-V": {"set_by": "the products' parting", "ΔH_kJ_per_mol": 514, "log10_of_the_prefactor_of_exp(−ΔH/RT)_per_s": 17.4}}}, "species": [{"species": "BCl2(NH2)", "name": "aminodichloroborane", "formula": "H2BCl2N", "spin": "singlet", "starts_relaxed": {"by the learned potential": 24, "by DFT, until clearly higher": 3}, "in_PBE0-D3(BJ)": {"bonds_to_the_centre": [{"ligand": "Cl", "count": 2, "distances_Å": {"B–Cl": 1.761}, "bond_order": 1.12, "relaxed_force_constant_N_per_m": 336, "ligand's_intrinsic_charge_e": -0.12}, {"ligand": "NH2", "count": 1, "distances_Å": {"B–N": 1.384}, "bond_order": 1.33, "relaxed_force_constant_N_per_m": 688, "ligand's_intrinsic_charge_e": -0.03}], "angles_degrees": {"Cl–B–Cl": [119], "Cl–B–N": [120]}, "centre's_charge_e": {"intrinsic": 0.26, "Bader": 2.15}, "dipole_moment_D": 2.74, "highest_filled_level_eV": -8.61, "orbital_gap_eV": 8.22, "zero_point_energy_kJ_per_mol": 89.5, "entropy_at_298_K_J_per_mol_K": 294, "strongest_harmonic_infrared_bands_[cm⁻¹,km/mol]": [[537, 126], [790, 78], [1090, 300], [1365, 160], [1622, 192]], "atoms_Å": "B 0.000 0.000 0.000; Cl -0.053 0.321 -1.731; Cl 0.436 1.297 1.108; N -0.299 -1.261 0.485; H -0.278 -1.478 1.466; H -0.551 -2.023 -0.118"}}, {"species": "BCl(NH2)", "name": "amidochloroboron", "formula": "H2BClN", "spin": "doublet", "⟨S²⟩_in_ωB97M-V": 0.753, "starts_relaxed": {"by the learned potential": 24, "by DFT, until clearly higher": 3}, "in_PBE0-D3(BJ)": {"bonds_to_the_centre": [{"ligand": "Cl", "count": 1, "distances_Å": {"B–Cl": 1.745}, "bond_order": 1.24, "relaxed_force_constant_N_per_m": 338, "ligand's_intrinsic_charge_e": -0.09}, {"ligand": "NH2", "count": 1, "distances_Å": {"B–N": 1.376}, "bond_order": 1.42, "relaxed_force_constant_N_per_m": 696, "ligand's_intrinsic_charge_e": -0.04}], "angles_degrees": {"Cl–B–N": [124]}, "centre's_charge_e": {"intrinsic": 0.13, "Bader": 1.49}, "centre's_intrinsic_spin_population": 0.91, "dipole_moment_D": 2.63, "highest_filled_level_eV": -5.92, "orbital_gap_eV": 4.48, "zero_point_energy_kJ_per_mol": 80.1, "entropy_at_298_K_J_per_mol_K": 272, "strongest_harmonic_infrared_bands_[cm⁻¹,km/mol]": [[535, 126], [999, 54], [1369, 161], [1612, 132], [3706, 68]], "atoms_Å": "B 0.000 0.000 0.000; Cl -0.644 -1.621 0.062; N -0.724 1.111 -0.369; H -1.697 1.076 -0.637; H -0.321 2.030 -0.394"}}, {"species": "Cl", "name": "chlorine atom", "formula": "Cl", "smiles": "[Cl]", "spin": "doublet", "⟨S²⟩_in_ωB97M-V": 0.752}], "run_times": ["search over shapes, conformers and spins, with the learned potential OrbMol-v2, 2 runs (5 to 6 atoms): 25 to 66 s each on 4 vCPUs (AMD EPYC).", "PBE0-D3(BJ) relaxations and vibrations, in the DFT code, 3 runs (1 to 6 atoms): 5 to 68 s each on 4 vCPUs (AMD EPYC, Intel Xeon).", "single points in four functionals, with PBE0's charges and bond orders, in the DFT code, 3 runs (1 to 6 atoms): 7 to 25 s each on 4 vCPUs (AMD EPYC, Intel Xeon).", "CCSD(T) in a triple-zeta basis, and MP2 in a quadruple-zeta one, in the DFT code (6 atoms): 7 s on 8 vCPUs (AMD EPYC).", "CCSD(T) in a triple-zeta basis, and MP2 in a quadruple-zeta one, in the DFT code, 2 runs (1 to 5 atoms): 4 to 17 s each on 4 vCPUs (AMD EPYC).", "PBE0-D3(BJ) single points of the two unrelaxed fragments, in the DFT code (5 atoms): 8 s on 4 vCPUs (AMD EPYC)."]}